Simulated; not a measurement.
{"formula": "ScHf3C2S2", "space_group": "P3m1", "property": "pair of antisites", "of": {"defect": "Hf and Sc on each other's sites", "charge": 0}, "method": {"name": "r²SCAN supercell, relaxed in a fixed cell", "program": "dft", "known_error": "It wasn't checked against measurement; in our tests larger cells changed it by up to 0.52 eV, and may change it by more where the two atoms aren't neighbours or leave their sites."}, "notes": ["Two nearby atoms of unlike elements, from among Hf and Sc, were exchanged in a supercell of 72 atoms that repeats every 10.2 Å, and all atoms were relaxed in the fixed cell.", "An element's sites are numbered in the order in which the structure lists them.", "The values leave out spin–orbit coupling."], "structure": {"cell": {"a": 3.391, "c": 12.023}, "sites": [["Sc", "1a", 0, 0, 0], ["Hf", "1a", 0, 0, 0.298], ["Hf", "1b", "1/3", "2/3", 0.4975], ["Hf", "1b", "1/3", "2/3", 0.7991], ["C", "1c", "2/3", "1/3", 0.398], ["C", "1c", "2/3", "1/3", 0.8951], ["S", "1a", 0, 0, 0.6477], ["S", "1b", "1/3", "2/3", 0.1511]], "relaxed_in": "r²SCAN", "starting_structure": "a calculated one from the Open Quantum Materials Database"}, "values": {"energy_to_exchange_two_nearby_atoms_eV": -0.3}, "ground_state": {"method": "r²SCAN", "program": "dft", "energy_above_hull_meV_per_atom": 42, "magnetic_order": "none"}, "notes_on_the_results": {"notes": ["The cheapest pair is Hf2–Sc (7.15 Å), whose exchange takes −0.30 eV. Since that is below zero, the crystal is lower with some atoms exchanged than in this order.", "The mean distance to the atoms that were nearest to each site goes from 2.29 to 2.33 Å with Sc on Hf2's site (3 C) and from 2.33 to 2.28 Å with Hf on Sc's site (3 C).", "A learned potential (PET-OMat) gave DFT its first guesses, and found no other low minimum by pushing the atoms around this pair, leaving aside any in which it goes back. Also relaxed: another Hf2–Sc (7.15 Å), at the same energy; Hf2–Sc (6.29 Å), 0.01 eV higher; another Hf2–Sc (6.29 Å), 0.01 eV higher; Hf1–Sc (3.58 Å), 0.07 eV higher; Hf3–Sc (3.11 Å), 0.14 eV higher."]}, "run_times": {"this_property": ["The learned potential PET-OMat, relaxations of a supercell with an antisite pair (72 atoms, 6 defect positions): 19 s on 16 vCPUs (Intel Xeon).", "r²SCAN relaxation in a fixed cell, 5 runs (72 atoms, 18 k-points, 4 steps): 30 to 83 s each on 16 vCPUs, summing to 4.2 min.", "r²SCAN single point, 13 runs: from 32 s (8 atoms, 1,296 k-points) to 10 min (72 atoms, 144 k-points) on 16 vCPUs, summing to 39 min.", "r²SCAN single point (8 atoms, 162 k-points): 24 s on 4 vCPUs (Intel Xeon).", "Together these used 11 vCPU-hours.", "Its runs, timed or not, include those on the perfect crystal."]}}